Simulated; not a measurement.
{"material": "amorphous Sc₂O₃", "defect": "holes trapped by the film itself, singly and as a closed-shell pair", "method": "These results are calculated by density functional theory, in the hybrid HSE06 unless a key names another functional. The film is modelled by 6 periodic cells, with no surface, which were chosen from 11 for a low energy and a wide gap. First the learned potential PET-MAD-S 1.6 quenched them from the melt at about 300 K/ps, with springs to keep hot anions from pairing. r²SCAN then aged each by keeping whichever of over 100 local disturbances lowered it, and r²SCAN+rVV10 relaxed it to zero stress. Plain r²SCAN then relaxed its atoms once more. Each site is one cell, with the deepest trap that was found in it at each charge. A pair can lie elsewhere than a single carrier, or switch several bonds, so U needn't be one trap's. Our plane-wave PAW DFT code relaxed each charge at fixed volume and spin, first in r²SCAN (500 eV) from distorted starts and from the neighbouring charges' structures, and then in HSE06 (450 eV) from the best of those, at Γ. Spin–orbit coupling and zero-point motion are left out. Charged cells have Kumagai and Oba's correction, and vertical levels that of Gake et al., both in our own code, with the film's dielectric constants from perturbation theory in r²SCAN, at Γ in one to three of its cells.", "known_error": "In our tests, mostly on vacancies, H and main-group guests in oxides and nitrides, a site's thermodynamic level in HSE06 moved by 0.05 eV in VASP at the same structures (root mean square), by 0.2 in a cell four times as large, and by 0.2 with 60% more starts, which moved a mean of six sites by 0.1. Most hardly moved, and a few by 1 eV or more. Those starts moved HSE06's vertical levels by 0.4 eV, and formation energies in both HSE06 and r²SCAN by 0.2, apart from two sites in Si₃N₄. Where we compared them, HSE06's gaps of such cells lay from about 1.5 eV under measured ones (SiO₂ and AlN) to about 1 over (Nb₂O₅), so whether a level near an edge is in a real film's gap isn't settled.", "check_against_measurements": "In HSE06, eleven vertical levels in amorphous oxides were 0.9 eV from measured absorption, photoemission and detrapping energies (root mean square), which misses our bar of 0.6, though an absorption also has the attraction that these leave out. The error in a change was 1.2 eV, against 2.1 for predicting none. HSE06's thermodynamic levels in two silicate glasses failed against redox potentials in melts: under 80% of pairs were in order, and changes were worse than predicting none. A melt compensates each charge and these cells don't, and the errors follow the defect's charge, by about 1 eV for each unit.", "definitions": "A level is the Fermi level at which two relaxed charges are equal in energy, whatever barrier lies between them. A vertical level keeps the atoms of its first charge, and has no attraction between electron and hole. Each method's edges are its own highest filled and lowest empty levels of the same cell with nothing added. They can be tail states, and they and the film's own traps can lie on the miscoordinated atoms that a fast quench leaves. U is the level at which a charge gains an electron less that at which it loses one. A carrier counts as spread if under about half of it lies in a sphere of 15 atoms' volume. So small a cell can't hold a shallow, hydrogen-like state. A state with no unpaired electron is spin-restricted. Each method has its own state of each charge, which is the lowest that it found, except that one with a spread carrier has to be 0.7 eV lower to count. Charges that weren't tried can be lower, as the film itself can trap further carriers. A bond is any contact within 0.45 Å of the covalent radii's sum that no third atom bridges at over 80°.", "charges_tried": ["+2", "+1", "0"], "sites": 6, "levels": [{"charges": "+2/+1", "above_valence_edge_in_hse06_ev": {"mean": 1.78, "standard_deviation": 0.27, "sites": 6}, "below_conduction_edge_in_hse06_ev": {"mean": 3.71, "standard_deviation": 0.34, "sites": 6}, "above_valence_edge_by_site_in_hse06_ev": [1.34, 1.84, 2.09, 1.85, 1.58, 1.96], "above_valence_edge_in_r2scan_ev": {"mean": 0.79, "standard_deviation": 0.28, "sites": 6}}, {"charges": "+1/0", "above_valence_edge_in_hse06_ev": {"mean": 0.9, "standard_deviation": 0.07, "sites": 6}, "below_conduction_edge_in_hse06_ev": {"mean": 4.59, "standard_deviation": 0.19, "sites": 6}, "above_valence_edge_by_site_in_hse06_ev": [0.83, 0.85, 0.96, 0.85, 0.91, 0.99], "above_valence_edge_in_r2scan_ev": {"mean": 0.24, "standard_deviation": 0.06, "sites": 6}}, {"charges": "+2/0", "above_valence_edge_in_hse06_ev": {"mean": 1.34, "standard_deviation": 0.16, "sites": 6}, "below_conduction_edge_in_hse06_ev": {"mean": 4.15, "standard_deviation": 0.25, "sites": 6}, "above_valence_edge_by_site_in_hse06_ev": [1.09, 1.34, 1.52, 1.35, 1.25, 1.48], "above_valence_edge_in_r2scan_ev": {"mean": 0.51, "standard_deviation": 0.16, "sites": 6}}], "vertical_levels": [{"from_charge": "+2", "to_charge": "+1", "above_valence_edge_in_hse06_ev": {"mean": 5.4, "sites": 1}, "below_conduction_edge_in_hse06_ev": {"mean": 0.19, "sites": 1}, "above_valence_edge_by_site_in_hse06_ev": [5.4, null, null, null, null, null], "notes_on_hse06": ["At 5 of the 6 sites there is no value, as a carrier lay away from the defect, the orbital nearest the gap wasn't the defect's, the changed state wasn't found on it, or a calculation failed. The mean leaves such sites out."]}, {"from_charge": "+1", "to_charge": "+2", "above_valence_edge_in_hse06_ev": {"mean": -0.61, "sites": 1}, "below_conduction_edge_in_hse06_ev": {"mean": 5.93, "sites": 1}, "above_valence_edge_by_site_in_hse06_ev": [null, null, null, null, -0.61, null], "notes_on_hse06": ["At 5 of the 6 sites there is no value, as a carrier lay away from the defect, the orbital nearest the gap wasn't the defect's, the changed state wasn't found on it, or a calculation failed. The mean leaves such sites out.", "At 1 of the 6 sites it lies within the valence band."]}, {"from_charge": "+1", "to_charge": "0", "above_valence_edge_in_hse06_ev": {"mean": 2.68, "standard_deviation": 0.29, "sites": 6}, "below_conduction_edge_in_hse06_ev": {"mean": 2.81, "standard_deviation": 0.32, "sites": 6}, "above_valence_edge_by_site_in_hse06_ev": [2.57, 2.5, 2.79, 2.69, 2.33, 3.17]}], "u_by_charge_in_hse06_ev": {"+1": {"mean": -0.88, "standard_deviation": 0.24, "sites": 6}}, "states_in_hse06": [{"charge": "+2", "sites_by_where_its_carriers_lie": {"bound": 6}, "sites_where_it_is_the_lowest_of_the_charges_tried_somewhere_in_the_gap": 6, "sites_by_unpaired_electrons": {"0": 6}, "sites_with_a_new_bond_between_anions": {"O–O": 6}}, {"charge": "+1", "sites_by_where_its_carriers_lie": {"bound": 6}, "sites_where_it_is_the_lowest_of_the_charges_tried_somewhere_in_the_gap": 0, "sites_by_unpaired_electrons": {"1": 6}, "sites_by_element_with_most_spin": {"O": 6}}, {"charge": "0", "sites_where_it_is_the_lowest_of_the_charges_tried_somewhere_in_the_gap": 6, "sites_by_unpaired_electrons": {"0": 6}}], "film": {"cells": 6, "atoms_in_a_cell": {"O": 63, "Sc": 42}, "atoms_of_all_its_cells_by_number_of_bonds_in_r2scan": {"O": {"3": 54, "4": 289, "5": 35}, "Sc": {"5": 50, "6": 171, "7": 31}}, "density_in_r2scan_rvv10_g_per_cm3": 3.82, "static_dielectric_constant_in_r2scan": 20.23, "electronic_dielectric_constant_in_r2scan": 4.37, "gap_in_hse06_ev": 5.48, "gap_in_r2scan_ev": 4.2}, "run_times": ["a batch of r²SCAN relaxations in our DFT code, 67 runs (105 atoms): 13 to 439 s each on 16 vCPUs (AMD EPYC, Intel Xeon).", "a batch of HSE06 relaxations in our DFT code, 37 runs (105 atoms): 36 to 1,352 s each on 16 vCPUs (AMD EPYC).", "a batch of HSE06 single points in our DFT code, 6 runs (105 atoms): 29 to 123 s each on 16 vCPUs (AMD EPYC)."]}